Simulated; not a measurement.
{"formula": "Na2MnSe3", "space_group": "C2/m", "property": "magnetocrystalline anisotropy and orbital moments", "method": {"name": "r²SCAN with spin–orbit coupling, in the projected form, by second variation", "program": "dft", "known_error": "On insulators with first-row d³ or high-spin d⁵ ions in our tests, it missed the measured anisotropy by up to 0.35 meV per magnetic atom. On eight of those in the DFT code, second variation missed by up to 0.13 meV, which was half of that crystal's measured value, and gave the wrong sign for one with a tiny anisotropy. r²SCAN has no unique form for spins that can tilt. On 60 random magnets with small cells, in the DFT code but with older PAW data and coarser k-meshes, the spin–orbit part in its multicollinear form, which we trust less, differed from the projected form's by a median of 21%, and had the other sign for 6. In the projected form, second variation came within 10% of self-consistent runs for 56 of the 58 of those that had both."}, "notes": ["The anisotropy is for 0 K, and includes the dipolar energy. We haven't tested the orbital moments against measurements.", "The remaining notes are on the crystal's structure and ground state.", "r²SCAN can choose the wrong magnetic order, or give one to a crystal that really has none."], "caution": "Some of these results are doubtful; see the notes after them.", "structure": {"cell": {"a": 6.692, "b": 11.614, "c": 7.17, "beta": 108.77}, "sites": [["Na", "2a", 0, 0, 0], ["Na", "2d", 0, 0.5, 0.5], ["Na", "4g", 0, 0.3466, 0], ["Mn", "4h", 0, 0.1677, 0.5], ["Se", "4i", 0.1944, 0, 0.7067], ["Se", "8j", 0.24, 0.1896, 0.2938]], "relaxed_in": "r²SCAN", "starting_structure": "a calculated one from the Alexandria database"}, "values": {"anisotropy_constant_MJ_per_m3": 0.12, "anisotropy_energy_meV_per_magnetic_atom": 0.095, "easy_axis": "b", "hard_axis": "[1 0 −0.38]", "direction_is_clear_of_the_known_error": false, "orbital_moments_μB": {"spins along b": {"Mn": 0.024}, "spins along [0.69 0 1]": {"Mn": 0.029}}}, "ground_state": {"method": "r²SCAN", "program": "dft", "energy_above_hull_meV_per_atom": 13, "magnetic_order": "antiferromagnetic"}, "notes_on_the_results": {"notes": ["In the calculated order, spins are opposed in all of the Mn–Mn pairs at 3.85 Å and in all at 3.90 Å. The real crystal's pattern can be another.", "Spin–orbit coupling is added to the collinear state by second variation. In r²SCAN the spin moments within atomic spheres are Mn ±3.30 μB. Without spin–orbit coupling, and on a rough k-mesh, the gap is about 0.6 eV.", "The easiest direction comes out as b. Spins along [0.69 0 1] cost 0.095 meV per magnetic atom more, and along [1 0 −0.38], the hardest, 0.157. The barrier between the first two is K = 0.115 MJ/m³, to within about 0.018 from the k-points and their smearing. In our tests on insulators semilocal functionals have missed by as much as this K, so which direction is easiest is in some doubt.", "In meV per magnetic atom, the energy along [0.69 0 1] less that along b is made of +0.112 from spin–orbit coupling in second variation and −0.018 from the dipolar fields between the atoms (without a sample's shape). Half the change in each element's spin–orbit energy is Na +0.000, Mn +0.007, Se +0.096. That splits what two elements cause together equally between them, and would add up to the first part if second order were exact.", "Orbital moments are means over a site's atoms, projected on orthogonalised (Löwdin) atomic orbitals, in second variation, and positive where parallel to the atom's spin.", "The dipolar part is summed over the spin density of the run without spin–orbit coupling. It leaves out each atom's field on itself, taking an atom to be all the points that lie nearest to it.", "In its projected form, r²SCAN sees the spin density only along the direction that is being tested, so a tilt of the spins away from that direction has no exchange field.", "The finest k-mesh has 1,728 points, with a smearing of 0.05 eV. The directions are compared by their free energies at that smearing. The PAW data and the cutoff, of 528 eV, are the defaults of the DFT code.", "The remaining notes are on the crystal's structure and ground state.", "Without a U, the gap in r²SCAN of a compound with moments on an open d shell can be several times too narrow."]}, "run_times": {"this_property": ["r²SCAN single point (12 atoms, 4×4×4 k-mesh, spin-polarised): 28 s on 4 vCPUs (Intel Xeon).", "NumPy and SciPy, dipolar sum over the spin density: 7 s on 4 vCPUs (Intel Xeon).", "r²SCAN single point with force-theorem magnetic anisotropy, continued from the converged state, 2 runs (12 atoms, 4×4×4 k-mesh, spin-polarised): 5.0 min (8×8×8 k-mesh for the non-self-consistent bands) and 13 min (12×12×12 k-mesh for the non-self-consistent bands) on 4 vCPUs (Intel Xeon).", "Together these used 74 vCPU-minutes."]}}